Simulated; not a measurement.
{"formula": "YCo3H2", "space_group": "R-3m", "property": "Bader charges", "method": {"name": "r²SCAN, with Bader's analysis of the density", "program": "our DFT code", "known_error": "In our tests on over 100 crystals, our DFT code's and VASP's mean charges of an element differed by 0.01 e in the median, and by about 0.3 e at most, in perchlorates, where our DFT code's match a calculation with all the electrons."}, "notes": ["Sites are numbered by element in the order of the structure's list, and are given only where an element's atoms differ by 0.05 e or more.", "A Bader charge is not an oxidation state: in a salt it's usually smaller, and in an alloy it also counts how the atoms share the space.", "Our own script averages the atoms' charges, and gives any maximum of the density on a bond between two like atoms of a non-metal or metalloid to those atoms.", "Electrons between the atoms, as in an electride, count as an atom's unless the density has a maximum there.", "The remaining notes are on the crystal's structure and ground state.", "r²SCAN can give a metal moments that are too large, or that the real one lacks, and can choose the wrong order.", "r²SCAN puts the magnetic metals Cr, Fe and Co too low in energy beside many of their compounds, so this crystal's energy above the hull may be too high."], "values": {"mean_charges_e": {"Y": 1.7, "Co": -0.24, "H": -0.49}, "charges_of_unlike_sites_e": {"Co1": 0.29, "Co2": -0.31, "Co3": -0.3}, "mean_basin_volumes_Å3": {"Y": 14.1, "Co": 13.3, "H": 5.3}}, "structure": {"cell": {"a": 4.927, "c": 27.603}, "sites": [["Y", "3a", 0, 0, 0], ["Y", "6c", 0, 0, 0.129], ["Co", "3b", 0, 0, 0.5], ["Co", "6c", 0, 0, 0.3283], ["Co", "18h", 0.164, 0.836, 0.4047], ["H", "18h", 0.1648, 0.8352, 0.4674]], "relaxed_in": "r²SCAN", "starting_structure": "a calculated one from the Materials Project"}, "ground_state": {"method": "r²SCAN", "program": "our DFT code", "energy_above_hull_meV_per_atom": 201, "magnetic_order": "ferrimagnetic"}, "run_times": {"this_property": ["Our DFT code, r²SCAN single point with Bader charges (18 atoms, 500 k-points, spin-polarised): 38 s on 16 vCPUs (AMD EPYC)."]}}